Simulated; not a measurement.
{"formula": "Ge8Se7S", "space_group": "P-1", "property": "point defect", "of": {"defect": "Ga on Ge's site", "site": ["Ge", "2i", 0.3495, 0.4641, 0.1214]}, "method": {"name": "r²SCAN+rVV10 supercell at one k-point, searched from several starting structures in PBEsol, corrected for its size, and set against HSE06's band edges, with the energies of the states that are stable or nearly so from a larger supercell of 192 atoms", "program": "VASP 6.6.1, with our DFT code for the band edges and the permittivity, and pydefect 0.10.1 for the correction", "known_error": "Twenty donors' levels were 0.15 eV from measured ones on average, but the seven deeper than 0.1 eV were 0.4 off and the worst 1.4; formation energies were 0.5 eV off for Schottky and Frenkel pairs, nearly all in halides, and a like calculation of neutral oxygen vacancies was 0.8 eV off; those tests had no larger supercell."}, "caution": "Some of these results are doubtful; see the notes after them.", "values": {"host_band_gap_eV": 1.41, "stable_charges": [1, 0, -1], "transition_levels": [{"charges": "+1/0", "above_valence_band_eV": 0.3, "below_conduction_band_eV": 1.11}, {"charges": "0/-1", "above_valence_band_eV": 0.42, "below_conduction_band_eV": 0.99}], "formation_energy_with_fermi_level_at_valence_band_top_eV": {"+1": 0.91, "0": 1.2, "-1": 1.62}, "formation_energy_with_fermi_level_in_mid_gap_eV": 0.92, "growth_for_these_energies": {"favours_the_defect": "most", "chemical_potentials_from_elements_at_0_K_eV": {"Ga": -1.14, "Ge": 0.0}, "in_equilibrium_with": ["the phases into which the crystal would decompose, in its place", "elemental Ge", "solid GeS₂ from the Materials Project", "solid Ga₂S₃ from the Materials Project"]}, "unpaired_electrons": {"+1": 0, "0": 1, "-1": 0}, "capture_of_a_carrier": {"charge_before": 0, "captures": "electron", "zero_phonon_line_eV": 0.99, "relaxation_energy_eV": 0.25, "mean_phonon_energy_meV": 21, "huang_rhys_factor": 11.8, "classical_barrier_to_nonradiative_capture_eV": 0.55, "emission_peak_if_radiative_eV": 0.74, "emission_width_at_300_K_eV": 0.28}}, "structure": {"cell": {"a": 8.805, "b": 8.805, "c": 11.539, "alpha": 73.81, "beta": 73.65, "gamma": 62.17}, "sites": [["Ge", "2i", 0.088, 0.2162, 0.1227], ["Ge", "2i", 0.0898, 0.4721, 0.6256], ["Ge", "2i", 0.1533, 0.0244, 0.8768], ["Ge", "2i", 0.1587, 0.7781, 0.3762], ["Ge", "2i", 0.3332, 0.7267, 0.6297], ["Ge", "2i", 0.3495, 0.4641, 0.1214], ["Ge", "2i", 0.4004, 0.2845, 0.8785], ["Ge", "2i", 0.409, 0.0274, 0.3754], ["Se", "2i", 0.0305, 0.5211, 0.1459], ["Se", "2i", 0.1023, 0.0964, 0.3512], ["Se", "2i", 0.1471, 0.1537, 0.6481], ["Se", "2i", 0.2808, 0.7701, 0.1469], ["Se", "2i", 0.358, 0.3437, 0.3496], ["Se", "2i", 0.3936, 0.4076, 0.6505], ["Se", "2i", 0.4698, 0.9778, 0.8529], ["S", "2i", 0.2156, 0.7361, 0.8467]], "relaxed_in": "r²SCAN+rVV10", "starting_structure": "an ordered model of a disordered alloy, made by putting other elements into a structure from the Materials Project or the Crystallography Open Database and relaxing it with the learned potential PET-OMat"}, "ground_state": {"method": "r²SCAN+rVV10", "program": "our DFT code", "energy_above_hull_meV_per_atom": 30, "magnetic_order": "none"}, "notes_on_the_results": {"notes": ["Charges from +1 to −1 were calculated, in a supercell of 96 atoms whose images lie 12.4 Å apart. There, at one mean-value k-point, away from Γ, VASP relaxed 38 defect structures with PBEsol, and then, with r²SCAN+rVV10, the best at each charge that the defect held. A relaxation stops, often at its first step in the second functional, once it is predicted to gain under 4 meV more in the first or 8 meV in the second, and that gain is counted. One that runs out of steps may have up to 50 meV left. The size correction (after Kumagai and Oba) uses a static permittivity of 17 to 22 by axis. Each of three sites of Ge had its own search through the charges. The numbers here are for the site Ge6, on which the defect costs least in r²SCAN+rVV10, to within 0.05 eV, at a charge of 0. Of the eight sites that Ge has, only three were calculated.", "Aligned by the mean electrostatic potential, HSE06's valence-band top lies 0.14 eV below r²SCAN+rVV10's, and its conduction-band bottom 0.20 eV above r²SCAN+rVV10's, whose gap is 1.07 eV with the supercell's settings. Unless it is said below, a deep level stays put while those edges move, so its depth changes by that edge's shift.", "With r²SCAN+rVV10, VASP also relaxed the states that are stable or nearly so in a larger supercell, of 192 atoms whose images lie 16.4 Å apart, and corrected them likewise. That changed their energies by −0.11 eV at +1, 0.00 eV at 0, +0.02 eV at 0 with the hole trapped and −0.01 eV at −1. The results include those changes, while the structures, the relaxation that follows a capture and any other state's energy are the first cell's. Counting from the valence-band top, the first cell alone gave (+1/0) unsettled at 0.18 eV; (0/−1) at 0.43 eV. A still larger cell might move (+1/0) by up to as much again, either way.", "At a charge of −1, it has 3 Se at 2.69 to 2.74 Å and 2 Ge at 3.14 Å, where Ge had 3 Se at 2.56 Å. At a charge of 0, with one unpaired electron and 31% of the atoms' spin on one Ga, it has 3 Se at 2.55 to 2.59 Å, where Ge had 3 Se at 2.56 Å. At a charge of +1, it has 3 Se at 2.42 to 2.46 Å, where Ge had 3 Se at 2.56 Å, and lies 0.3 Å off the site.", "These energies put the crystal 30 meV per atom above its competing phases of other formulas, which is within the functional's error, so it is taken as level with them, which narrows the chemical potentials' range or fixes them.", "At a charge of 0 the defect can capture an electron from the conduction-band bottom, which frees 0.99 eV. The atoms then move, by 2.9 amu^½ Å in mass-weighted distance, and give 0.25 eV to phonons, so the emission peaks at 0.74 eV. Of that relaxation, 0.05 eV is the correction for the cell's size, mostly for the ions' polarisation beyond it. The motion and its forces are only those within the cell. By the forces that set off that motion, the phonons' mean energy is 21 meV, and so the Huang–Rhys factor is 12. That makes the band 0.17 eV wide at half its height in the cold, and 0.28 eV at 300 K. The two states' parabolas cross 0.55 eV up, which is the classical barrier to capture without light. Any error in HSE06's gap passes into these energies. Stiff modes rule the phonons' mean energy, so the Huang–Rhys factor is a lower bound. In our tests in GaN, this method's emission peaks were 0.15 to 0.9 eV too low.", "The levels on the other sites are only for information, and are from r²SCAN+rVV10's energies in the first supercell, counted from HSE06's valence-band top. On Ge2 it costs 0.04 eV more in mid-gap, and has (+1/0) at 0.33 eV; (0/−1) at 0.48 eV. On Ge5 it costs 0.03 eV more in mid-gap, and has (+1/0) at 0.35 eV; (0/−1) at 0.50 eV.", "The charge 0 is stable by only 0.06 eV, which is within this method's error, so it may not be stable at all. Only the nearest neighbours are listed, so longer bonds may be left out. An element's sites are numbered in the order in which the structure lists them.", "The remaining notes are on the crystal's structure and ground state.", "At its size, the gap in r²SCAN+rVV10 is typically 20 to 40% too narrow, by our tests, and can be under half the real one."]}, "run_times": {"this_property": ["Our DFT code, r²SCAN single point, 2 runs (32 atoms): 56 s (18 k-points) and 95 s (60 k-points) on 4 vCPUs (Intel Xeon).", "Our DFT code, r²SCAN single point with band energies (32 atoms, 18 k-points, bands at 68 k-points): 4 s on one H100 GPU.", "Our DFT code, r²SCAN single point with band energies, 2 runs (32 atoms): 54 s (32 k-points, bands at 4 k-points) and 77 s (18 k-points, bands at 52 k-points) on 4 vCPUs (Intel Xeon 6975P-C).", "Our DFT code, HSE06 single point with band energies (32 atoms, 12 k-points, bands at 9 k-points): 14 min on 32 vCPUs (Intel Xeon).", "Our DFT code, r²SCAN DFPT Γ-point phonons, permittivity and Born charges with their ground state (32 atoms, 48 k-points, 100-point k-mesh for the density and further k-points of its own for the field's response): 9.6 min on 32 vCPUs (AMD EPYC).", "pydefect, finite-size charge corrections, 58 runs: 2 to 5 s each on 4 vCPUs, summing to 2.5 min.", "Its runs, timed or not, include those on the perfect crystal, and any on an element, but not those behind its hull of competing phases."]}}